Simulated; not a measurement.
{"formula": "Sc3SbO7", "space_group": "Cmcm", "property": "band gap under pressure", "method": {"name": "r²SCAN, from cells of slightly less and more volume with the shape and atoms relaxed, at 0 K", "program": "dft", "known_error": "In our tests of r²SCAN on nine mostly stiff crystals without moments, the gap's dE/d ln V was on average 1.0 eV from the measured one and its dE/dP 7 meV per GPa, though a soft crystal's error per GPa can be many times that."}, "notes": ["The slopes leave out spin–orbit coupling, which can change them.", "The remaining notes are on the crystal's structure and ground state.", "The gap in r²SCAN is typically 20 to 30% too narrow, by our tests."], "structure": {"cell": {"a": 7.085, "b": 9.989, "c": 7.111}, "sites": [["Sc", "4a", 0, 0, 0], ["Sc", "8g", 0.2328, 0.2635, 0.25], ["Sb", "4b", 0, 0.5, 0], ["O", "4c", 0, 0.1424, 0.25], ["O", "4c", 0, 0.419, 0.25], ["O", "4c", 0, 0.8712, 0.25], ["O", "16h", 0.2047, 0.3725, 0.5353]], "relaxed_in": "r²SCAN", "starting_structure": "a guess, made by putting other elements into another crystal's structure, and relaxing or resizing it with learned potentials"}, "values": {"gap_slope_with_pressure_meV_per_GPa": 11.4, "gap_slope_with_log_volume_eV": -2.14, "least_direct_gap_slope_with_log_volume_eV": -2.14, "hydrostatic_bulk_modulus_GPa": 188}, "ground_state": {"method": "r²SCAN", "program": "dft", "energy_above_hull_meV_per_atom": 59, "band_gap_eV": 3.95, "band_gap_with_spin_orbit_eV": 3.95, "magnetic_order": "none"}, "notes_on_the_results": {"notes": ["With 2% less and more volume (steps of 0.02 in ln V), and the shape and atoms relaxed, the pressure changes by +3.93 and −3.59 GPa, which is a bulk modulus of 188 GPa. Each 1% of volume changes a by 0.40%, b by 0.32% and c by 0.28%.", "The r²SCAN gap changes by +43 meV when squeezed and by −43 meV when stretched, so dE/d ln V is −2.14 eV and dE/dP is 11.4 meV per GPa.", "The gap stays direct, so the least direct gap has nearly the same slope."]}, "run_times": {"this_property": ["r²SCAN relaxation in a fixed cell, 6 runs (22 atoms, 144 k-points): from 6 s (1 step) to 28 s (2 steps) on 16 vCPUs (Intel Xeon), summing to 2.0 min.", "r²SCAN single point with band energies, 3 runs (22 atoms, 48 k-points, bands at 39 k-points): 7 to 19 s each on 16 vCPUs (Intel Xeon), summing to 39 s.", "Together these used 42 vCPU-minutes."]}}